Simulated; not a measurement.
{"formula": "RbBaF6", "space_group": "Pm-3", "property": "relaxed structure and formation energy", "method": {"name": "r²SCAN", "program": "dft", "known_error": "On oxides and halides in our tests, it missed measured formation enthalpies by 0.07 eV per atom and volumes by 1% on average. Its competing phases and elements may have used any of our builds. Put on one zero, their energies agreed within 0.13 meV per atom in nine of ten, but about one magnetic run in fifty ended in another state."}, "notes": ["A learned potential took the relaxation's first steps, and DFT finished it. No distortion of lower symmetry was looked for, except any that an order of spins or orbitals brings, so the crystal may be unstable against one.", "The hull is built from a list of measured and predicted phases of these elements, in the same method. Most of those were relaxed by a learned potential and then loosely by DFT, which in a few left the potential's cell as it was.", "The formation energy is relative to bcc Rb, bcc Ba and F₂ molecules.", "Our list of phases has no other structure of this formula, so none was compared.", "Its gap is called direct or indirect in the zone of the magnetic cell, which is twice as large as the crystal's primitive cell and folds its bands.", "Where the moments lie on non-metals, the gap in r²SCAN can be far narrower than a hybrid functional's.", "r²SCAN can choose the wrong magnetic order, or give one to a crystal that really has none."], "structure": {"cell": {"a": 5.133}, "sites": [["Rb", "1a", 0, 0, 0], ["Ba", "1b", 0.5, 0.5, 0.5], ["F", "6f", 0.3087, 0, 0.5]], "relaxed_in": "r²SCAN", "before_relaxation": {"source": "a calculated one from the Alexandria database", "space_group": "Pm-3", "cell": {"a": 5.229}, "sites": [["Rb", "1a", 0, 0, 0], ["Ba", "1b", 0.5, 0.5, 0.5], ["F", "6f", 0.3095, 0, 0.5]]}}, "values": {"formation_energy_eV_per_atom": -2.366, "energy_above_hull_meV_per_atom": 0, "cohesive_energy_eV_per_atom": 3.37, "band_gap_eV": 2.41, "gap_is_direct": true, "least_direct_gap_eV": 2.41, "density_g_per_cm3": 4.14, "volume_Å3_per_atom": 16.9, "magnetic_order": "antiferromagnetic", "kind_of_order_is_decided_in_this_method": true, "net_moment_μB_per_formula_unit": 0.0, "dimensions_of_bonding": 3, "is_polar": false, "nearest_neighbours_Å": {"F–F": 1.96, "Ba–F": 2.75, "Rb–F": 3.02}, "neighbours": {"Rb": "12 F at 3.02 Å [RbF₁₂ icosahedron]", "Ba": "12 F at 2.75 Å", "F": "1 F at 1.96 Å, 2 Ba at 2.75 Å and 2 Rb at 3.02 Å"}, "lowest_mixture_of_other_formulas": [{"formula": "RbF3", "space_group": "R-3m", "share_of_atoms": 0.5, "formation_energy_eV_per_atom": -1.562, "structure_is_from": "our own calculations"}, {"formula": "BaF2", "space_group": "Fm-3m", "share_of_atoms": 0.375, "formation_energy_eV_per_atom": -4.183, "structure_is_from": "the Materials Project"}, {"formula": "F2", "space_group": "C2/c", "share_of_atoms": 0.125, "formation_energy_eV_per_atom": -0.048, "structure_is_from": "the Materials Project"}], "energy_above_that_mixture_meV_per_atom": -10}, "notes_on_the_results": {"notes": ["Through its 12 F, Ba shares edges with 6 Ba. That count leaves out Rb.", "The relaxed crystal is itself among the listed phases, one from Alexandria."]}, "run_times": {"relaxation_and_ground_state": ["The learned potential PET-MAD, first guess at the structure, which DFT may not use (8 atoms): 14 s on 4 vCPUs (AMD EPYC).", "r²SCAN single point, 14 runs: from 4 s (8 atoms, 5×5×5 k-mesh, light settings) to 19 s (16 atoms, 64 k-points, spin-polarised, light settings) on 4 vCPUs, summing to 2.6 min.", "r²SCAN single point, 2 runs (16 atoms, spin-polarised): 5 s (5×5×5 k-mesh) and 9 s (64 k-points, light settings) on 16 vCPUs (AMD EPYC).", "r²SCAN relaxation (8 atoms, 5×5×5 k-mesh, spin-polarised, 5 steps): 15 s on 4 vCPUs (Intel Xeon Platinum 8375C).", "r²SCAN single point, 4 runs (8 atoms, 5×5×5 k-mesh, spin-polarised, light settings): 25 to 43 s each on 4 vCPUs, summing to 2.1 min.", "r²SCAN single point with band energies (16 atoms, 5×5×5 k-mesh, bands at 41 k-points, spin-polarised): 58 s on 4 vCPUs (Intel Xeon Platinum 8488C).", "r²SCAN single point with band energies (16 atoms, 5×5×5 k-mesh, bands at 7 k-points, spin-polarised): 10 s on 16 vCPUs (AMD EPYC).", "Together these used 31 vCPU-minutes."]}}